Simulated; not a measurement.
{"formula": "C18H26N4O10S2", "space_group": "P-1", "property": "Bader charges", "method": {"name": "r²SCAN+rVV10, with Bader's analysis of the density", "program": "our DFT code", "known_error": "In our tests on over 100 crystals, our DFT code's and VASP's mean charges of an element differed by 0.01 e in the median, and by about 0.3 e at most, in perchlorates, where our DFT code's match a calculation with all the electrons."}, "notes": ["Sites are numbered by element in the order of the structure's list, and are given only where an element's atoms differ by 0.05 e or more.", "A Bader charge is not an oxidation state: in a salt it's usually smaller, and in an alloy it also counts how the atoms share the space.", "Our own script averages the atoms' charges, and gives any maximum of the density on a bond between two like atoms of a non-metal or metalloid to those atoms.", "The remaining notes are on the crystal's structure and ground state.", "In a crystal of molecules, the gap in r²SCAN+rVV10 was typically 35 to 45% narrower than by G₀W₀ in our tests."], "values": {"mean_charges_e": {"C": 0.2, "H": 0.29, "O": -1.37, "N": -1.33, "S": 4.05}, "charges_of_unlike_sites_e": {"C1": -0.05, "C2": 0.01, "C3": -0.03, "C4": -0.01, "C5": -0.05, "C6": 1.08, "C7": 0.36, "C8": 0.03, "C9": 0.42, "H1": 0.1, "H2": 0.11, "H3": 0.07, "H4": 0.5, "H5": 0.64, "H6": 0.64, "H7": 0.08, "H8": 0.11, "H9": 0.08, "H10": 0.53, "H11": 0.06, "H12": 0.15, "H13": 0.66, "O1": -1.42, "O2": -1.25, "O3": -1.43, "O4": -1.42, "O5": -1.34, "N1": -1.29, "N2": -1.37}, "mean_basin_volumes_Å3": {"C": 9.6, "H": 4.3, "O": 17.3, "N": 13.3, "S": 3.6}}, "structure": {"cell": {"a": 6.974, "b": 8.607, "c": 9.415, "alpha": 80.2, "beta": 88.1, "gamma": 71.31}, "sites": [["C", "2i", 0.0663, 0.3346, 0.4815], ["C", "2i", 0.1212, 0.6595, 1.0037], ["C", "2i", 0.1336, 0.5685, 0.5546], ["C", "2i", 0.1491, 0.5559, 0.1343], ["C", "2i", 0.1988, 0.4026, 0.5352], ["C", "2i", 0.2205, 0.5999, 0.8813], ["C", "2i", 0.2733, 0.6438, 0.6169], ["C", "2i", 0.2758, 0.3894, 0.1475], ["C", "2i", 0.3689, 0.3351, 0.0273], ["H", "2i", 0.0233, 0.7875, 0.9902], ["H", "2i", 0.0724, 0.6026, 0.2279], ["H", "2i", 0.1188, 0.2049, 0.4677], ["H", "2i", 0.0956, 0.8135, 0.7451], ["H", "2i", 0.1257, 0.0784, 0.7573], ["H", "2i", 0.2513, 0.044, 0.9009], ["H", "2i", 0.28, 0.7543, 0.5433], ["H", "2i", 0.2988, 0.3045, 0.2487], ["H", "2i", 0.3533, 0.3259, 0.5642], ["H", "2i", 0.4233, 0.389, 0.8149], ["H", "2i", 0.4274, 0.5568, 0.6308], ["H", "2i", 0.4682, 0.21, 0.0247], ["H", "2i", 0.4467, 0.0344, 0.7244], ["O", "2i", 0.0817, 0.972, 0.3063], ["O", "2i", 0.2446, 0.0923, 0.799], ["O", "2i", 0.2793, 0.9745, 0.0879], ["O", "2i", 0.3753, 0.7343, 0.2794], ["O", "2i", 0.4111, -0.0028, 0.3179], ["N", "2i", 0.2018, 0.6986, 0.7532], ["N", "2i", 0.3406, 0.4389, 0.8985], ["S", "2i", 0.2813, 0.9143, 0.2426]], "relaxed_in": "r²SCAN+rVV10", "starting_structure": "a measured one from the Crystallography Open Database"}, "ground_state": {"method": "r²SCAN+rVV10", "program": "our DFT code", "energy_above_hull_meV_per_atom": 157, "magnetic_order": "none"}, "notes_on_the_results": {"notes": ["The remaining notes are on the crystal's structure and ground state.", "Its volume ends 8% smaller than in the measured structure from which it began. The calculation leaves out thermal and zero-point expansion."]}, "run_times": {"this_property": ["Our DFT code, r²SCAN+rVV10 single point with Bader charges (60 atoms, 80 k-points): 51 s on 16 vCPUs (Intel Xeon)."]}}